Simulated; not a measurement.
{"formula": "CoPd2Te2", "space_group": "Ibam", "property": "electric field gradients and quadrupole couplings", "method": {"name": "r²SCAN", "program": "our DFT code", "known_error": "In our tests on 74 crystals, none a known magnet or with a U, 83 quadrupole couplings lay typically 10% from the measured ones, but small ones can be far off, and in four salts with nearly degenerate d orbitals Fe's Mössbauer splittings were mostly 1.6 to 3 times too large."}, "notes": ["The gradients are for atoms at rest. Vzz is the tensor's principal value of largest size. A coupling is the size of eQVzz/h, for the isotope's tabulated quadrupole moment Q (Stone, IAEA, INDC(NDS)-0833, 2021).", "Spin–orbit coupling is left out, which can move the gradients at and beside Te. In our tests it moved some heavy elements' by next to nothing, and Bi's in Bi₂Se₃ by over half.", "The gradient at Pd is what is left of large parts that cancel. In our repeats of gradients over 0.3 × 10²¹ V/m² that passed our other checks, our DFT code's and VASP's sizes differed by over a quarter at 3 of 36 sites of Pd and 12 of 55 of Pt.", "The remaining notes are on the crystal's structure and ground state.", "r²SCAN puts the magnetic metals Cr, Fe and Co too low in energy beside many of their compounds, so this crystal's energy above the hull may be too high."], "caution": "Some of these results are doubtful; see the notes after them.", "values": {"sites": {"Co": {"Vzz_1e21_V_per_m2": 2.65, "asymmetry": 0.14, "Vzz_axis": "at 45° to its shortest bond (to Te)", "isotope": "59Co", "quadrupole_coupling_size_MHz": 26.9, "highest_NQR_line_MHz": 5.76}, "Pd": {"Vzz_1e21_V_per_m2": -3.38, "asymmetry": 0.93, "isotope": "105Pd", "quadrupole_coupling_size_MHz": 53.9, "highest_NQR_line_MHz": 14.4}, "Te": {"Vzz_1e21_V_per_m2": -10.6, "asymmetry": 0.14}}}, "structure": {"cell": {"a": 6.307, "b": 11.152, "c": 5.219}, "sites": [["Co", "4a", 0, 0, 0.25], ["Pd", "8j", 0.1319, 0.3935, 0], ["Te", "8j", 0.2163, 0.1422, 0]], "relaxed_in": "r²SCAN", "starting_structure": "a calculated one from the Materials Project"}, "ground_state": {"method": "r²SCAN", "program": "our DFT code", "energy_above_hull_meV_per_atom": 72, "magnetic_order": "antiferromagnetic", "kind_of_order_is_decided_in_this_method": false}, "notes_on_the_results": {"notes": ["By Löwdin's projections, Co's d orbitals hold 8.07 electrons, and dxy + dx²−y² − (dxz + dyz)/2 − dz² is +0.06, with z along the axis of Vzz. These counts move charge from anions to cations, so they compare only between sites with like neighbours, and to about 0.03 electron. A positive imbalance makes Vzz more positive, but uneven p orbitals, which aren't counted, often outweigh it.", "At Pd and Te, a coarser mesh of k-points may change the gradient by up to a quarter, or by 0.04 × 10²¹ V/m² where it is small.", "The gradients are those of the magnetic state, whose order, uneven filling of the orbitals or slight distortion can give a site a gradient or an asymmetry that the structure's symmetry forbids. Where it makes a site's atoms differ, the largest is given. Vzz runs from −10.6 to −9.6 at Te. An NQR line leaves out the hyperfine field of that order, which would split it.", "Where the asymmetry is near 1, Vzz's sign and axis say little.", "The remaining notes are on the crystal's structure and ground state.", "The magnetic order is undecided, since the lowest states are too close to rank with confidence. DFT often gives a metal weak moments that the real one lacks, so this one's may not be real."]}, "run_times": {"this_property": ["Our DFT code, r²SCAN single point with electric field gradients, 2 runs (20 atoms, spin-polarised): 1.9 min (252 k-points) and 11 min (567 k-points) on 16 vCPUs (AMD EPYC).", "Our DFT code, r²SCAN single point (20 atoms, 288 k-points, spin-polarised): 2.5 min on 16 vCPUs (AMD EPYC).", "Together these used 4.1 vCPU-hours."]}}